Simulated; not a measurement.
{"formula": "CaCo4Sb12", "space_group": "Im-3", "property": "relaxed structure and formation energy", "method": {"name": "r²SCAN", "program": "dft", "known_error": "On magnetic metals in our tests, it missed measured formation enthalpies by 0.08 eV per atom and volumes by 2% on average. Its competing phases and elements may have used any of our builds. Put on one zero, their energies agreed within 0.13 meV per atom in nine of ten, but about one magnetic run in fifty ended in another state."}, "notes": ["A learned potential took the relaxation's first steps, and DFT finished it. No distortion of lower symmetry was looked for, except any that an order of spins or orbitals brings, so the crystal may be unstable against one.", "The values with spin–orbit coupling rest on a further run, with no atom moved and the spins started along c. All the others leave it out.", "The hull is built from a list of measured and predicted phases of these elements, in the same method. Most of those were relaxed by a learned potential and then loosely by DFT, which in a few left the potential's cell as it was.", "In our tests the cohesive energies of 22 transition metals missed by 0.4 eV per atom on average, and a compound carries its elements' errors in proportion.", "The states at the Fermi level are averaged over about 0.1 eV.", "Our list of phases has no other structure of this formula, so none was compared.", "r²SCAN puts the magnetic metals Cr, Fe and Co too low in energy beside many of their compounds, so one that has been made can seem unstable, most of all where that element is among its competing phases. In our tests, the formation energies of CoSb, Co₂P, Zr₂Co, HfCo₂, FeGe, FeSi and Cr₃Si lay about 0.1 to 0.2 eV per atom above measured ones, but those of Pt's alloys with Cr or Fe (CrPt₃, FePt, FePt₃ and Fe₃Pt) lay about as far below."], "caution": "Some of these results are doubtful; see the notes after them.", "structure": {"cell": {"a": 9.15}, "sites": [["Ca", "2a", 0, 0, 0], ["Co", "8c", 0.25, 0.25, 0.25], ["Sb", "24g", 0, 0.1602, 0.3354]], "relaxed_in": "r²SCAN", "before_relaxation": {"source": "a calculated one from the Alexandria database", "space_group": "Im-3", "cell": {"a": 9.2}, "sites": [["Ca", "2a", 0, 0, 0], ["Co", "8c", 0.25, 0.25, 0.25], ["Sb", "24g", 0, 0.1611, 0.3341]]}}, "values": {"formation_energy_eV_per_atom": -0.196, "energy_above_hull_meV_per_atom": 56, "cohesive_energy_eV_per_atom": 3.23, "band_gap_eV": 0.0, "states_at_fermi_level_per_eV_per_atom": 0.39, "unenhanced_sommerfeld_coefficient_mJ_per_K2_per_mol_of_atoms": 0.92, "density_g_per_cm3": 7.53, "volume_Å3_per_atom": 22.53, "magnetic_order": "ferromagnetic", "kind_of_order_is_decided_in_this_method": true, "net_moment_μB_per_formula_unit": 1.74, "formation_energy_with_spin_orbit_eV_per_atom": -0.192, "band_gap_with_spin_orbit_eV": 0.0, "states_at_fermi_level_with_spin_orbit_per_eV_per_atom": 0.39, "dimensions_of_bonding": 3, "is_polar": false, "nearest_neighbours_Å": {"Co–Sb": 2.55, "Ca–Sb": 3.4}, "neighbours": {"Ca": "12 Sb at 3.40 Å [distorted icosahedron]", "Co": "6 Sb at 2.55 Å [octahedron, angles 85 to 95°]", "Sb": "2 Co at 2.55 Å (127° apart), 2 Sb at 2.93 and 3.01 Å and 1 Ca at 3.40 Å"}, "shortest_distances_of_other_pairs_Å": {"Ca–Co": 3.96}, "lowest_mixture_of_other_formulas": [{"formula": "CoSb3", "space_group": "Im-3", "share_of_atoms": 0.863, "formation_energy_eV_per_atom": -0.142, "structure_is_from": "the Materials Project"}, {"formula": "CaSb", "space_group": "P-62m", "share_of_atoms": 0.118, "formation_energy_eV_per_atom": -1.098, "structure_is_by_analogy": true}, {"formula": "Co", "share_of_atoms": 0.02}], "energy_above_that_mixture_meV_per_atom": 56}, "notes_on_the_results": {"notes": ["The formation energy is relative to fcc Ca, ferromagnetic fcc Co (lower in r²SCAN than its usual form) and rhombohedral Sb.", "The relaxed crystal is itself among the listed phases, one built by analogy with a form of CaFe₄Sb₁₂.", "DFT often gives a metal weak moments that the real one lacks, so this one's may not be real."]}, "run_times": {"relaxation_and_ground_state": ["The learned potential PET-OMat, first guess at the structure, which DFT may not use (17 atoms): 8 s on 4 vCPUs (AMD EPYC).", "r²SCAN single point, 9 runs (17 atoms): from 12 s (5×5×5 k-mesh, light settings) to 40 s (128 k-points, spin-polarised, light settings) on 4 vCPUs (Intel Xeon), summing to 3.6 min.", "r²SCAN single point, 5 runs (spin-polarised): from 10 s (34 atoms, 54 k-points, light settings) to 55 s (34 atoms, 64 k-points, light settings) on 16 vCPUs, summing to 2.3 min.", "r²SCAN relaxation, 3 runs (17 atoms, 5×5×5 k-mesh, 4 steps): from 10 s to 12 s (spin-polarised) on 16 vCPUs (AMD EPYC), summing to 32 s.", "r²SCAN single point (17 atoms, 5×5×5 k-mesh, spin-polarised, light settings): 73 s on 16 vCPUs (AMD EPYC).", "r²SCAN single point with band energies, 2 runs (17 atoms, 256 k-points, spin-polarised): 24 s (bands at 19 k-points) and 43 s (bands at 43 k-points) on 16 vCPUs (AMD EPYC).", "r²SCAN single point with density of states (17 atoms, 4×4×4 k-mesh, 8×8×8 k-mesh for the density of states, spin-polarised): 19 s on 16 vCPUs (AMD EPYC).", "r²SCAN+SOC single point with density of states (17 atoms, 4×4×4 k-mesh, 8×8×8 k-mesh for the density of states): 1.9 min on 16 vCPUs (AMD EPYC).", "Together these used 2.2 vCPU-hours."]}}